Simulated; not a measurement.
{"formula": "Hf3Al3N", "space_group": "Fd-3m", "property": "optical response and colour of a metal", "method": {"name": "r²SCAN", "program": "dft", "known_error": "In our tests on 21 metals, its reflectance near 633 nm missed the measured one by 4 percentage points in the median, but by 19 to 28 in copper, TiN and AuAl₂, and in an earlier test by 38 in VN."}, "notes": ["The spectrum is that of independent particles, without local fields or spin–orbit coupling. The free electrons' damping isn't calculated, but taken as 0.1 eV. The transitions between bands are smeared by 0.1 eV, and their lifetimes, which would smooth peaks and dips, are left out.", "A reflectance is a flat surface's at normal incidence, and the colour is that of its mirror reflection in daylight. They and ε are means over polarisations. The film is free-standing and has that mean ε, and the sunlight is AM1.5G. The sphere is far smaller than the wavelength, and a value for a range is a mean over photon energy. The dip is the lowest clear local minimum from 390 to 750 nm, and its place is only rough.", "The lowest plasmon is taken as the first energy at which ε₁ rises through zero with an ε₂ under 2, or under 5 if that zero is sharp. The strongest peak of energy loss can lie far higher. Over 8 eV ε₁ often grazes zero, so the plasmon can be many eV wide, and another zero could have counted. Its energy hasn't been tested against measurement."], "structure": {"origin_choice": 2, "cell": {"a": 12.12}, "sites": [["Hf", "48f", 0.4406, 0.125, 0.125], ["Al", "16c", 0, 0, 0], ["Al", "32e", 0.2105, 0.2105, 0.2105], ["N", "16d", 0.5, 0.5, 0.5]], "relaxed_in": "r²SCAN", "starting_structure": "a calculated one from the Alexandria database"}, "values": {"unscreened_plasma_energy_of_free_electrons_eV": 2.64, "lowest_plasmon_eV": 17.48, "interband_onset_eV": null, "reflectance_percent": {"450 nm": 47, "550 nm": 46, "633 nm": 45, "650 nm": 45}, "permittivity_at_633_nm": {"ε1": 3.9, "ε2": 15}, "dip_in_reflectance": {"wavelength_nm": 610, "reflectance_percent": 45}, "interband_ε2": {"0.5 eV": 69, "0.75 eV": 46, "1 eV": 45, "1.25 eV": 31, "1.5 eV": 22, "2 eV": 15, "3 eV": 15, "5 eV": 11}, "colour_CIELAB": {"L*": 73, "a*": -1, "b*": -1, "C*": 2}, "sunlight_absorbed_by_an_opaque_piece_percent": 45, "daylight_through_a_10_nm_film_percent": 27, "absorption_of_a_small_sphere_in_water_um2_per_um3": {"400 to 700 nm": 13, "700 to 1350 nm": 6.0}, "mean_interband_ε2_from_800_to_2500_nm": 41}, "ground_state": {"method": "r²SCAN", "program": "dft", "energy_above_hull_meV_per_atom": 37, "magnetic_order": "none"}, "notes_on_the_results": {"notes": ["The mean ε₁ first rises through zero at 0.79 eV, but with an ε₂ of 47 that is too damped to count as a plasmon. The lowest zero that is sharp, or has little loss, is the plasmon at 17.48 eV.", "Up to 8 eV, the mean ε₂ of the transitions between bands has a local peak of 20 at 3.7 eV. It is already over 1 at 0.3 eV, the lowest energy that is looked at, so no onset is given. A clear window, in which it stays under 1 just above the plasmon, is looked for only where the plasmon lies under 5 eV.", "The absorption of a small sphere of it in water has no strong, clear peak between 0.5 and 5 eV, but rises to 50 μm² per μm³ by 5 eV. The sphere's plasmon needs ε₁ near −3.5 and a small ε₂."]}, "run_times": {"this_property": ["r²SCAN single point with independent-particle optics (28 atoms, 5×5×5 k-mesh, 378 bands, k·p interpolation between the k-points): 2.8 min on 4 vCPUs (AMD EPYC)."]}}